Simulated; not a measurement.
{"formula": "Ca3Ni8Ga", "space_group": "R3m", "property": "magnetic ground state among collinear orders", "method": {"name": "r²SCAN", "program": "dft", "known_error": "On metals of V to Ni other than oxides and halides in our tests, it told rightly whether a magnet has a net moment or is an antiferromagnet in 82 of 96, made strong magnets' net moments 14% too large on average, and gave moments to 13 of 22 that have no magnetic order. Its competing phases and elements may have used any of our builds. Put on one zero, their energies agreed within 0.13 meV per atom in nine of ten, but about one magnetic run in fifty ended in another state."}, "notes": ["The moments are spins alone, and a site's is that within a sphere whose radius is about 0.4 of its atom's shortest bond.", "A label such as Ni1 counts that element's sites, in the structure's order.", "Moments that are too large can reverse the polarisation's sign, as they do in iron.", "In our tests r²SCAN made most magnetic metals' net moments too large, a few by over half. A weak moment can be several times too large, and even a large one may not be real."], "caution": "Some of these results are doubtful; see the notes after them.", "values": {"magnetic_order": "ferromagnetic", "kind_of_order_is_decided_in_this_method": false, "net_moment_μB_per_formula_unit": 1.23, "magnetisation_T": 0.084, "site_moments_μB": {"Ni1": 0.23, "Ni2": 0.17, "Ni3": 0.2, "Ni4": 0.22}, "spin_polarisation_at_fermi_level_percent": -17, "list_of_orders": [{"order": "parallel spins", "energy_meV_per_magnetic_atom": 0}, {"order": "spins opposed in all of the Ni3–Ni4 pairs at 4.41 Å and all of the Ni1–Ni4 pairs at 6.59 Å (0.2 μB on only 7/8 of the Ni)", "energy_meV_per_magnetic_atom": 0.8}, {"order": "no moments", "energy_meV_per_magnetic_atom": 3.1}]}, "structure": {"cell": {"a": 4.936, "c": 24.211}, "sites": [["Ca", "3a", 0, 0, 0], ["Ca", "3a", 0, 0, 0.1275], ["Ca", "3a", 0, 0, 0.5072], ["Ni", "3a", 0, 0, 0.3143], ["Ni", "3a", 0, 0, 0.8149], ["Ni", "9b", 0.1655, 0.8345, 0.9013], ["Ni", "9b", 0.1701, 0.8299, 0.3953], ["Ga", "3a", 0, 0, 0.63]], "relaxed_in": "r²SCAN", "starting_structure": "a calculated one from the Alexandria database"}, "ground_state": {"method": "r²SCAN", "program": "dft", "energy_above_hull_meV_per_atom": 67}, "notes_on_the_results": {"notes": ["By their coarse meshes of k-points, the list's energies can be several meV off.", "The polarisation is averaged over about 0.1 eV, and is negative since it favours the minority spin.", "The magnetic order is undecided, since the lowest states are too close to rank with confidence. One of them has opposed spins and no net moment, and the values are for another. DFT often gives a metal weak moments that the real one lacks, so this one's may not be real.", "No state is clearly lower than this one, of those found from 50 collinear starts. The list's distances and energies, per Ni, are from rougher runs with fewer k-points, on the structure relaxed from parallel spins. With the full k-points, and relaxed only where that promised a gain, the best other state (spins opposed in all of the Ni1–Ni4 pairs at 6.59 Å) lies 0.1 meV per Ni lower. That is so slight that parallel spins are shown by convention."]}}